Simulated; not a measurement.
{"material": "amorphous Ga₀.₈Zr₀.₂O₀.₉₇N₀.₄₂ on 4H-SiC", "family": "amorphous insulators on GaN and silicon carbide", "design": {"channel": "4H-SiC", "host": "Ga", "guest": "Zr", "share": 0.2, "nitrogen": 0.3}, "what": "one periodic stack of amorphous Ga₀.₈Zr₀.₂O₀.₉₇N₀.₄₂ and 4H-SiC(0001), with two interfaces", "formula": "Ga40Zr10C120H24N24O56Si120", "method": "Quenched from the melt with the learned potential PET-MAD, and partly relaxed in r²SCAN with the channel's inner planes held. The barriers use this stack's line-up, HSE06 edges for the channel, and dielectric-dependent PBE0 edges for the vibrating glass. The channel is two mirrored halves, whose backs are capped with hydrogen and face each other across a gap.", "check_against_measurements": {"summary": "Barriers for holes were compared with 18 photoemission values from three groups, mostly of simple oxides on GaN. A change of insulator within one group's values was 0.63 eV off, against 1.03 eV for predicting no change, but among the metal oxides alone it was hardly better than predicting no change. Barriers for electrons failed the same check (1.6 eV off, no better than no change), and oxynitrides, the interface's own dipole and the other properties are unchecked.", "properties": {"barrier for holes": {"bar": "missed, with an error in a change of 0.63 eV, where 0.5 was allowed and predicting no change gives 1.03", "least_change_taken_as_resolved": "0.65 eV"}}, "failed": {"barrier for electrons": "an error in a change of 1.63 eV, against a bar of 0.50 and 1.60 for predicting no change"}}, "known_limit": "Against 12 measured cases on GaN and SiC, ten of this method's conduction edges were within about 0.8 eV, as often high as low. MgO's was about 3 eV too low, and that of an oxide of Al and Ti 1.5 eV too high. So a change in the barrier for electrons between insulators was no better than predicting none.", "caveats": ["By our own rule, a cell is partly crystallised if its cations' strongest Bragg peak is over half a perfect crystal's. Glassy ones have 0.15 to 0.4 of it, and some lie between.", "The hybrid's gaps of these glasses can miss those of real films by about 2 eV either way. Silica's is 9.9 eV against a measured 8.9 (Afanas'ev and Stesmans, 2000), and MgO's barriers on GaN are 2.3 eV for holes and 0.1 for electrons, against a measured 1.2 and 2.8 (Supardan and colleagues, 2019)."], "quench_ps": 14.1, "partly_crystallised": false, "strongest_bragg_peak_of_the_cations": 0.33, "barriers_ev": {"electrons": -0.691, "holes": 1.26}, "r2scan_gap_at_one_k_point_ev": 2.084, "largest_force_left_ev_angstrom": 0.141, "structure_from_learned_potential": {"lattice_angstrom": [[9.228, 5.328, 0.0], [-9.228, 5.328, 0.0], [0.0, 0.0, 45.793]], "sites_fractional": [["Si", 0.0025, 0.5073, 0.6], ["Si", 0.1655, 0.8399, 0.5989], ["Si", 0.9999, 0.0041, 0.598], ["Si", 0.166, 0.3398, 0.5984], ["Si", 0.3353, 0.6728, 0.5982], ["Si", 0.3316, 0.1718, 0.5979], ["Si", 0.5005, 0.5021, 0.5977], ["Si", 0.6648, 0.8372, 0.5978], ["Si", 0.5029, 0.0054, 0.5988], ["Si", 0.6639, 0.3335, 0.599], ["Si", 0.8327, 0.6705, 0.5986], ["Si", 0.8347, 0.1727, 0.5989], ["C", 0.1676, 0.673, 0.5857], ["C", 0.333, 0.0043, 0.5855], ["C", 0.1653, 0.1714, 0.5846], ["C", 0.3346, 0.5045, 0.5847], ["C", 0.5, 0.8375, 0.5844], ["C", 0.4991, 0.3354, 0.5845], ["C", 0.6664, 0.6697, 0.5848], ["C", 0.8329, 0.0036, 0.5851], ["C", 0.6674, 0.1705, 0.5844], ["C", 0.833, 0.503, 0.5858], ["C", 0.9989, 0.8362, 0.5846], ["C", 0.0011, 0.3402, 0.5849], ["Si", 0.1665, 0.6676, 0.5439], ["Si", 0.3332, 0.0006, 0.5438], ["Si", 0.1662, 0.1675, 0.5434], ["Si", 0.3335, 0.5007, 0.5434], ["Si", 0.5, 0.8341, 0.5434], ["Si", 0.4999, 0.3334, 0.5434], ["Si", 0.6667, 0.667, 0.5434], ["Si", 0.8331, 0.0008, 0.5436], ["Si", 0.6669, 0.1674, 0.5436], ["Si", 0.8334, 0.5002, 0.5441], ["Si", 0.9997, 0.8334, 0.5434], ["Si", 0.0, 0.3347, 0.5438], ["C", 0.1667, 0.5, 0.5298], ["C", 0.3333, 0.8333, 0.5298], ["C", 0.1667, 1.0, 0.5298], ["C", 0.3333, 0.3333, 0.5298], ["C", 0.5, 0.6667, 0.5298], ["C", 0.5, 0.1667, 0.5298], ["C", 0.6667, 0.5, 0.5298], ["C", 0.8333, 0.8333, 0.5298], ["C", 0.6667, 1.0, 0.5298], ["C", 0.8333, 0.3333, 0.5298], ["C", 0.0, 0.6667, 0.5298], ["C", 0.0, 0.1667, 0.5298], ["Si", 0.1667, 0.5, 0.4885], ["Si", 0.3333, 0.8333, 0.4885], ["Si", 0.1667, 1.0, 0.4885], ["Si", 0.3333, 0.3333, 0.4885], ["Si", 0.5, 0.6667, 0.4885], ["Si", 0.5, 0.1667, 0.4885], ["Si", 0.6667, 0.5, 0.4885], ["Si", 0.8333, 0.8333, 0.4885], ["Si", 0.6667, 1.0, 0.4885], ["Si", 0.8333, 0.3333, 0.4885], ["Si", 0.0, 0.6667, 0.4885], ["Si", 0.0, 0.1667, 0.4885], ["C", 0.1667, 0.6667, 0.4747], ["C", 0.3333, 0.0, 0.4747], ["C", 0.1667, 0.1667, 0.4747], ["C", 0.3333, 0.5, 0.4747], ["C", 0.5, 0.8333, 0.4747], ["C", 0.5, 0.3333, 0.4747], ["C", 0.6667, 0.6667, 0.4747], ["C", 0.8333, 0.0, 0.4747], ["C", 0.6667, 0.1667, 0.4747], ["C", 0.8333, 0.5, 0.4747], ["C", 0.0, 0.8333, 0.4747], ["C", 0.0, 0.3333, 0.4747], ["Si", 0.1667, 0.6667, 0.4335], ["Si", 0.3333, 0.0, 0.4335], ["Si", 0.1667, 0.1667, 0.4335], ["Si", 0.3333, 0.5, 0.4335], ["Si", 0.5, 0.8333, 0.4335], ["Si", 0.5, 0.3333, 0.4335], ["Si", 0.6667, 0.6667, 0.4335], ["Si", 0.8333, 0.0, 0.4335], ["Si", 0.6667, 0.1667, 0.4335], ["Si", 0.8333, 0.5, 0.4335], ["Si", 0.0, 0.8333, 0.4335], ["Si", 0.0, 0.3333, 0.4335], ["C", 1.0, 0.5, 0.4199], ["C", 0.1667, 0.8333, 0.4199], ["C", 0.0, 0.0, 0.4199], ["C", 0.1667, 0.3333, 0.4199], ["C", 0.3333, 0.6667, 0.4199], ["C", 0.3333, 0.1667, 0.4199], ["C", 0.5, 0.5, 0.4199], ["C", 0.6667, 0.8333, 0.4199], ["C", 0.5, 1.0, 0.4199], ["C", 0.6667, 0.3333, 0.4199], ["C", 0.8333, 0.6667, 0.4199], ["C", 0.8333, 0.1667, 0.4199], ["Si", 1.0, 0.5, 0.3785], ["Si", 0.1667, 0.8333, 0.3785], ["Si", 0.0, 0.0, 0.3785], ["Si", 0.1667, 0.3333, 0.3785], ["Si", 0.3333, 0.6667, 0.3785], ["Si", 0.3333, 0.1667, 0.3785], ["Si", 0.5, 0.5, 0.3785], ["Si", 0.6667, 0.8333, 0.3785], ["Si", 0.5, 1.0, 0.3785], ["Si", 0.6667, 0.3333, 0.3785], ["Si", 0.8333, 0.6667, 0.3785], ["Si", 0.8333, 0.1667, 0.3785], ["C", 0.1667, 0.6667, 0.3647], ["C", 0.3333, 0.0, 0.3647], ["C", 0.1667, 0.1667, 0.3647], ["C", 0.3333, 0.5, 0.3647], ["C", 0.5, 0.8333, 0.3647], ["C", 0.5, 0.3333, 0.3647], ["C", 0.6667, 0.6667, 0.3647], ["C", 0.8333, 0.0, 0.3647], ["C", 0.6667, 0.1667, 0.3647], ["C", 0.8333, 0.5, 0.3647], ["C", 0.0, 0.8333, 0.3647], ["C", 0.0, 0.3333, 0.3647], ["H", 0.1667, 0.6667, 0.3414], ["H", 0.3333, 0.0, 0.3414], ["H", 0.1667, 0.1667, 0.3414], ["H", 0.3333, 0.5, 0.3414], ["H", 0.5, 0.8333, 0.3414], ["H", 0.5, 0.3333, 0.3414], ["H", 0.6667, 0.6667, 0.3414], ["H", 0.8333, 0.0, 0.3414], ["H", 0.6667, 0.1667, 0.3414], ["H", 0.8333, 0.5, 0.3414], ["H", 0.0, 0.8333, 0.3414], ["H", 0.0, 0.3333, 0.3414], ["Si", 0.0036, 0.4985, 0.0005], ["Si", 0.168, 0.8363, 0.9986], ["Si", 0.9955, 0.9952, 0.9973], ["Si", 0.1685, 0.3328, 0.0001], ["Si", 0.3362, 0.6705, 0.9989], ["Si", 0.3326, 0.1692, 0.0004], ["Si", 0.4992, 0.5019, 0.9997], ["Si", 0.6642, 0.8359, 0.9999], ["Si", 0.4993, 0.0079, 0.9982], ["Si", 0.6709, 0.3364, 0.0012], ["Si", 0.8364, 0.667, 0.0018], ["Si", 0.8334, 0.1656, 0.0], ["C", 0.1676, 0.6681, 0.0125], ["C", 0.3328, 0.0032, 0.0134], ["C", 0.1636, 0.1641, 0.0129], ["C", 0.3333, 0.5012, 0.0136], ["C", 0.4993, 0.8387, 0.0132], ["C", 0.5013, 0.3353, 0.0132], ["C", 0.6668, 0.6674, 0.0133], ["C", 0.8337, 0.9999, 0.0133], ["C", 0.6691, 0.1695, 0.0139], ["C", 0.8376, 0.5011, 0.0142], ["C", 0.0009, 0.8342, 0.0138], ["C", 0.0016, 0.3325, 0.0136], ["Si", 0.167, 0.6673, 0.0544], ["Si", 0.3332, 0.0004, 0.0546], ["Si", 0.1654, 0.1654, 0.0546], ["Si", 0.3334, 0.5004, 0.0548], ["Si", 0.4998, 0.8347, 0.0544], ["Si", 0.4999, 0.3334, 0.0549], ["Si", 0.6664, 0.667, 0.0549], ["Si", 0.8336, 0.9999, 0.0546], ["Si", 0.6669, 0.1665, 0.0549], ["Si", 0.8344, 0.5002, 0.0555], ["Si", 0.0005, 0.8342, 0.0548], ["Si", 0.0003, 0.333, 0.055], ["C", 0.1667, 0.5, 0.0686], ["C", 0.3333, 0.8333, 0.0686], ["C", 0.1667, 1.0, 0.0686], ["C", 0.3333, 0.3333, 0.0686], ["C", 0.5, 0.6667, 0.0686], ["C", 0.5, 0.1667, 0.0686], ["C", 0.6667, 0.5, 0.0686], ["C", 0.8333, 0.8333, 0.0686], ["C", 0.6667, 1.0, 0.0686], ["C", 0.8333, 0.3333, 0.0686], ["C", 0.0, 0.6667, 0.0686], ["C", 0.0, 0.1667, 0.0686], ["Si", 0.1667, 0.5, 0.11], ["Si", 0.3333, 0.8333, 0.11], ["Si", 0.1667, 1.0, 0.11], ["Si", 0.3333, 0.3333, 0.11], ["Si", 0.5, 0.6667, 0.11], ["Si", 0.5, 0.1667, 0.11], ["Si", 0.6667, 0.5, 0.11], ["Si", 0.8333, 0.8333, 0.11], ["Si", 0.6667, 1.0, 0.11], ["Si", 0.8333, 0.3333, 0.11], ["Si", 0.0, 0.6667, 0.11], ["Si", 0.0, 0.1667, 0.11], ["C", 0.1667, 0.6667, 0.1237], ["C", 0.3333, 0.0, 0.1237], ["C", 0.1667, 0.1667, 0.1237], ["C", 0.3333, 0.5, 0.1237], ["C", 0.5, 0.8333, 0.1237], ["C", 0.5, 0.3333, 0.1237], ["C", 0.6667, 0.6667, 0.1237], ["C", 0.8333, 0.0, 0.1237], ["C", 0.6667, 0.1667, 0.1237], ["C", 0.8333, 0.5, 0.1237], ["C", 0.0, 0.8333, 0.1237], ["C", 0.0, 0.3333, 0.1237], ["Si", 0.1667, 0.6667, 0.165], ["Si", 0.3333, 0.0, 0.165], ["Si", 0.1667, 0.1667, 0.165], ["Si", 0.3333, 0.5, 0.165], ["Si", 0.5, 0.8333, 0.165], ["Si", 0.5, 0.3333, 0.165], ["Si", 0.6667, 0.6667, 0.165], ["Si", 0.8333, 0.0, 0.165], ["Si", 0.6667, 0.1667, 0.165], ["Si", 0.8333, 0.5, 0.165], ["Si", 0.0, 0.8333, 0.165], ["Si", 0.0, 0.3333, 0.165], ["C", 1.0, 0.5, 0.1786], ["C", 0.1667, 0.8333, 0.1786], ["C", 0.0, 0.0, 0.1786], ["C", 0.1667, 0.3333, 0.1786], ["C", 0.3333, 0.6667, 0.1786], ["C", 0.3333, 0.1667, 0.1786], ["C", 0.5, 0.5, 0.1786], ["C", 0.6667, 0.8333, 0.1786], ["C", 0.5, 1.0, 0.1786], ["C", 0.6667, 0.3333, 0.1786], ["C", 0.8333, 0.6667, 0.1786], ["C", 0.8333, 0.1667, 0.1786], ["Si", 1.0, 0.5, 0.2199], ["Si", 0.1667, 0.8333, 0.2199], ["Si", 0.0, 0.0, 0.2199], ["Si", 0.1667, 0.3333, 0.2199], ["Si", 0.3333, 0.6667, 0.2199], ["Si", 0.3333, 0.1667, 0.2199], ["Si", 0.5, 0.5, 0.2199], ["Si", 0.6667, 0.8333, 0.2199], ["Si", 0.5, 1.0, 0.2199], ["Si", 0.6667, 0.3333, 0.2199], ["Si", 0.8333, 0.6667, 0.2199], ["Si", 0.8333, 0.1667, 0.2199], ["C", 0.1667, 0.6667, 0.2337], ["C", 0.3333, 0.0, 0.2337], ["C", 0.1667, 0.1667, 0.2337], ["C", 0.3333, 0.5, 0.2337], ["C", 0.5, 0.8333, 0.2337], ["C", 0.5, 0.3333, 0.2337], ["C", 0.6667, 0.6667, 0.2337], ["C", 0.8333, 0.0, 0.2337], ["C", 0.6667, 0.1667, 0.2337], ["C", 0.8333, 0.5, 0.2337], ["C", 0.0, 0.8333, 0.2337], ["C", 0.0, 0.3333, 0.2337], ["H", 0.1667, 0.6667, 0.2571], ["H", 0.3333, 0.0, 0.2571], ["H", 0.1667, 0.1667, 0.2571], ["H", 0.3333, 0.5, 0.2571], ["H", 0.5, 0.8333, 0.2571], ["H", 0.5, 0.3333, 0.2571], ["H", 0.6667, 0.6667, 0.2571], ["H", 0.8333, 0.0, 0.2571], ["H", 0.6667, 0.1667, 0.2571], ["H", 0.8333, 0.5, 0.2571], ["H", 0.0, 0.8333, 0.2571], ["H", 0.0, 0.3333, 0.2571], ["N", 0.8806, 0.9227, 0.869], ["O", 0.1586, 0.5419, 0.8653], ["O", 0.7782, 0.4675, 0.7969], ["Ga", 0.9024, 0.0751, 0.8408], ["Ga", 0.1671, 0.9972, 0.9446], ["Ga", 0.663, 0.8967, 0.7145], ["Ga", 0.3639, 0.3463, 0.9382], ["O", 0.1715, 0.846, 0.9633], ["N", 0.3017, 0.765, 0.7368], ["Zr", 0.8422, 0.8679, 0.6624], ["Ga", 0.8418, 0.3412, 0.653], ["Ga", 0.6862, 0.8912, 0.8792], ["N", 0.6235, 0.6447, 0.7915], ["Ga", 0.3705, 0.8905, 0.705], ["N", 0.946, 0.8919, 0.7554], ["O", 0.1526, 0.8492, 0.6354], ["O", 0.0533, 0.4045, 0.7913], ["Ga", 0.0093, 0.6891, 0.6628], ["Ga", 0.97, 0.5251, 0.7812], ["N", 0.0398, 0.4262, 0.699], ["N", 0.734, 0.074, 0.8574], ["O", 0.4608, 0.8041, 0.7896], ["N", 0.1426, 0.6776, 0.8039], ["N", 0.5033, 0.324, 0.9142], ["N", 0.9785, 0.5946, 0.7416], ["Ga", 0.5784, 0.5732, 0.7117], ["O", 0.4877, 0.4999, 0.9638], ["O", 0.6081, 0.2634, 0.863], ["O", 0.3181, 0.4699, 0.9155], ["O", 0.3404, 0.5419, 0.6783], ["O", 0.9983, 0.997, 0.6337], ["O", 0.5669, 0.7745, 0.8466], ["Ga", 0.4717, 0.6565, 0.7688], ["N", 0.661, 0.33, 0.6368], ["Ga", 0.1544, 0.3357, 0.7682], ["Ga", 0.6602, 0.4852, 0.6586], ["N", 0.9896, 0.9767, 0.9592], ["O", 0.3882, 0.9333, 0.8409], ["Zr", 0.4821, 0.6709, 0.9335], ["Zr", 0.4158, 0.2017, 0.7192], ["N", 0.5606, 0.8534, 0.9094], ["N", 0.3805, 0.0497, 0.6841], ["Ga", 0.5503, 0.2033, 0.9398], ["Ga", 0.536, 0.5992, 0.8314], ["O", 0.6486, 0.6942, 0.6789], ["Ga", 0.8124, 0.8326, 0.7889], ["N", 0.0375, 0.7652, 0.8668], ["O", 0.2718, 0.9849, 0.79], ["O", 0.1662, 0.3282, 0.9636], ["Ga", 0.4437, 0.1749, 0.794], ["Ga", 0.5637, 0.1443, 0.6623], ["Ga", 0.6707, 0.5093, 0.898], ["O", 0.3173, 0.3367, 0.869], ["N", 0.0067, 0.5174, 0.6383], ["O", 0.3387, 0.6762, 0.6341], ["O", 0.1767, 0.3536, 0.6342], ["Zr", 0.7878, 0.2576, 0.8813], ["N", 0.508, 0.0345, 0.9617], ["N", 0.996, 0.8425, 0.6901], ["O", 0.9519, 0.8242, 0.8137], ["Ga", 0.1797, 0.39, 0.8836], ["Ga", 0.0703, 0.9613, 0.8813], ["O", 0.49, 0.076, 0.7353], ["O", 0.8395, 0.6583, 0.9652], ["Ga", 0.859, 0.7487, 0.8504], ["N", 0.6619, 0.8357, 0.9626], ["O", 0.5026, 0.4934, 0.634], ["O", 0.3314, 0.4911, 0.8216], ["Ga", 0.1409, 0.6054, 0.7204], ["O", 0.8307, 0.5471, 0.6823], ["Ga", 0.8315, 0.4405, 0.7148], ["O", 0.23, 0.0958, 0.7406], ["Ga", 0.8132, 0.8102, 0.9466], ["Ga", 0.2883, 0.7953, 0.7754], ["Ga", 0.173, 0.5282, 0.8235], ["O", 0.5867, 0.1212, 0.7962], ["O", 0.686, 0.3558, 0.965], ["O", 0.6899, 0.6751, 0.9173], ["O", 0.165, 0.1949, 0.7924], ["O", 0.5202, 0.8678, 0.6875], ["O", 0.3218, 0.1784, 0.6341], ["Ga", 0.124, 0.0184, 0.7758], ["Ga", 0.4939, 0.7233, 0.6604], ["O", 0.8838, 0.4329, 0.8496], ["Zr", 0.3246, 0.3547, 0.6631], ["O", 0.6603, 0.8316, 0.6339], ["O", 0.2061, 0.1653, 0.6858], ["O", 0.3462, 0.6726, 0.9636], ["O", 0.3282, 0.1784, 0.9636], ["Ga", 0.0041, 0.3123, 0.9454], ["N", 0.2243, 0.0616, 0.9064], ["N", 0.6769, 0.5666, 0.8545], ["O", 0.0693, 0.2529, 0.8461], ["O", 0.5071, 0.005, 0.6339], ["O", 0.7927, 0.9796, 0.8067], ["O", 0.4358, 0.2816, 0.8243], ["O", 0.0005, 0.309, 0.9053], ["O", 0.3251, 0.4841, 0.7554], ["Ga", 0.2473, 0.2768, 0.8293], ["O", 0.729, 0.0355, 0.7428], ["O", 0.1966, 0.0573, 0.8468], ["O", 0.8406, 0.1843, 0.634], ["N", 0.7324, 0.2438, 0.6878], ["O", 0.81, 0.3103, 0.7463], ["O", 0.725, 0.5719, 0.7354], ["O", 0.9932, 0.4781, 0.9635], ["Ga", 0.0009, 0.58, 0.877], ["Zr", 0.5734, 0.9516, 0.8248], ["Ga", 0.7109, 0.4218, 0.8365], ["Ga", 0.631, 0.988, 0.9409], ["Ga", 0.9291, 0.735, 0.7311], ["Zr", 0.0417, 0.0352, 0.7161], ["O", 0.6807, 0.1684, 0.9172], ["Ga", 0.6503, 0.1374, 0.7582], ["Zr", 0.8847, 0.2161, 0.7129], ["O", 0.0483, 0.2098, 0.738], ["O", 0.1813, 0.7097, 0.6826], ["Zr", 0.3897, 0.1984, 0.8751], ["O", 0.8289, 0.6749, 0.6351], ["O", 0.5762, 0.7187, 0.7335], ["N", 0.853, 0.0104, 0.6946], ["O", 0.5093, 0.3088, 0.7625], ["Ga", 0.8517, 0.5094, 0.9455], ["Ga", 0.1657, 0.536, 0.6634], ["N", 0.5069, 0.3955, 0.6914], ["Ga", 0.2231, 0.0155, 0.66], ["Ga", 0.6507, 0.4973, 0.7732], ["O", 0.8403, 0.1684, 0.9638], ["N", 0.8441, 0.4915, 0.9054], ["Zr", 0.1807, 0.8621, 0.8317]]}, "structure_after_r2scan": {"lattice_angstrom": [[9.228, 5.328, 0.0], [-9.228, 5.328, 0.0], [0.0, 0.0, 45.793]], "sites_fractional": [["Si", 0.0014, 0.5039, 0.5998], ["Si", 0.1647, 0.8366, 0.5989], ["Si", 0.9981, 0.0004, 0.598], ["Si", 0.1654, 0.3368, 0.5985], ["Si", 0.3346, 0.6693, 0.5983], ["Si", 0.3312, 0.1683, 0.5977], ["Si", 0.4988, 0.4983, 0.5977], ["Si", 0.6639, 0.8334, 0.598], ["Si", 0.5022, 0.0023, 0.5989], ["Si", 0.6628, 0.3305, 0.5993], ["Si", 0.832, 0.6668, 0.5983], ["Si", 0.8336, 0.1699, 0.5993], ["C", 0.1671, 0.6702, 0.5858], ["C", 0.3325, 0.0013, 0.5855], ["C", 0.1645, 0.1684, 0.585], ["C", 0.3335, 0.5016, 0.5847], ["C", 0.4995, 0.8347, 0.5847], ["C", 0.4984, 0.3327, 0.5845], ["C", 0.6655, 0.6665, 0.5849], ["C", 0.8316, 0.0011, 0.5854], ["C", 0.6667, 0.1678, 0.5846], ["C", 0.8321, 0.4999, 0.5857], ["C", 0.9984, 0.8335, 0.5846], ["C", 0.0003, 0.3369, 0.5851], ["Si", 0.1665, 0.6672, 0.5439], ["Si", 0.3331, 0.0, 0.5438], ["Si", 0.166, 0.167, 0.5435], ["Si", 0.3334, 0.5002, 0.5435], ["Si", 0.5, 0.8336, 0.5435], ["Si", 0.4998, 0.3329, 0.5434], ["Si", 0.6664, 0.6664, 0.5435], ["Si", 0.8328, 0.0003, 0.5438], ["Si", 0.6668, 0.167, 0.5437], ["Si", 0.8331, 0.4995, 0.544], ["Si", 0.9996, 0.833, 0.5434], ["Si", 0.9999, 0.3341, 0.5438], ["C", 0.1667, 0.5, 0.5298], ["C", 0.3333, 0.8333, 0.5298], ["C", 0.1667, 1.0, 0.5298], ["C", 0.3333, 0.3333, 0.5298], ["C", 0.5, 0.6667, 0.5298], ["C", 0.5, 0.1667, 0.5298], ["C", 0.6667, 0.5, 0.5298], ["C", 0.8333, 0.8333, 0.5298], ["C", 0.6667, 1.0, 0.5298], ["C", 0.8333, 0.3333, 0.5298], ["C", 0.0, 0.6667, 0.5298], ["C", 0.0, 0.1667, 0.5298], ["Si", 0.1667, 0.5, 0.4885], ["Si", 0.3333, 0.8333, 0.4885], ["Si", 0.1667, 1.0, 0.4885], ["Si", 0.3333, 0.3333, 0.4885], ["Si", 0.5, 0.6667, 0.4885], ["Si", 0.5, 0.1667, 0.4885], ["Si", 0.6667, 0.5, 0.4885], ["Si", 0.8333, 0.8333, 0.4885], ["Si", 0.6667, 1.0, 0.4885], ["Si", 0.8333, 0.3333, 0.4885], ["Si", 0.0, 0.6667, 0.4885], ["Si", 0.0, 0.1667, 0.4885], ["C", 0.1667, 0.6667, 0.4747], ["C", 0.3333, 0.0, 0.4747], ["C", 0.1667, 0.1667, 0.4747], ["C", 0.3333, 0.5, 0.4747], ["C", 0.5, 0.8333, 0.4747], ["C", 0.5, 0.3333, 0.4747], ["C", 0.6667, 0.6667, 0.4747], ["C", 0.8333, 0.0, 0.4747], ["C", 0.6667, 0.1667, 0.4747], ["C", 0.8333, 0.5, 0.4747], ["C", 0.0, 0.8333, 0.4747], ["C", 0.0, 0.3333, 0.4747], ["Si", 0.1667, 0.6667, 0.4335], ["Si", 0.3333, 0.0, 0.4335], ["Si", 0.1667, 0.1667, 0.4335], ["Si", 0.3333, 0.5, 0.4335], ["Si", 0.5, 0.8333, 0.4335], ["Si", 0.5, 0.3333, 0.4335], ["Si", 0.6667, 0.6667, 0.4335], ["Si", 0.8333, 0.0, 0.4335], ["Si", 0.6667, 0.1667, 0.4335], ["Si", 0.8333, 0.5, 0.4335], ["Si", 0.0, 0.8333, 0.4335], ["Si", 0.0, 0.3333, 0.4335], ["C", 1.0, 0.5, 0.4199], ["C", 0.1667, 0.8333, 0.4199], ["C", 0.0, 0.0, 0.4199], ["C", 0.1667, 0.3333, 0.4199], ["C", 0.3333, 0.6667, 0.4199], ["C", 0.3333, 0.1667, 0.4199], ["C", 0.5, 0.5, 0.4199], ["C", 0.6667, 0.8333, 0.4199], ["C", 0.5, 1.0, 0.4199], ["C", 0.6667, 0.3333, 0.4199], ["C", 0.8333, 0.6667, 0.4199], ["C", 0.8333, 0.1667, 0.4199], ["Si", 1.0, 0.5, 0.3785], ["Si", 0.1667, 0.8333, 0.3785], ["Si", 0.0, 0.0, 0.3785], ["Si", 0.1667, 0.3333, 0.3785], ["Si", 0.3333, 0.6667, 0.3785], ["Si", 0.3333, 0.1667, 0.3785], ["Si", 0.5, 0.5, 0.3785], ["Si", 0.6667, 0.8333, 0.3785], ["Si", 0.5, 1.0, 0.3785], ["Si", 0.6667, 0.3333, 0.3785], ["Si", 0.8333, 0.6667, 0.3785], ["Si", 0.8333, 0.1667, 0.3785], ["C", 0.1667, 0.6667, 0.3647], ["C", 0.3333, 0.0, 0.3647], ["C", 0.1667, 0.1667, 0.3647], ["C", 0.3333, 0.5, 0.3647], ["C", 0.5, 0.8333, 0.3647], ["C", 0.5, 0.3333, 0.3647], ["C", 0.6667, 0.6667, 0.3647], ["C", 0.8333, 0.0, 0.3647], ["C", 0.6667, 0.1667, 0.3647], ["C", 0.8333, 0.5, 0.3647], ["C", 0.0, 0.8333, 0.3647], ["C", 0.0, 0.3333, 0.3647], ["H", 0.1667, 0.6667, 0.3414], ["H", 0.3333, 0.0, 0.3414], ["H", 0.1667, 0.1667, 0.3414], ["H", 0.3333, 0.5, 0.3414], ["H", 0.5, 0.8333, 0.3414], ["H", 0.5, 0.3333, 0.3414], ["H", 0.6667, 0.6667, 0.3414], ["H", 0.8333, 0.0, 0.3414], ["H", 0.6667, 0.1667, 0.3414], ["H", 0.8333, 0.5, 0.3414], ["H", 0.0, 0.8333, 0.3414], ["H", 0.0, 0.3333, 0.3414], ["Si", 0.0036, 0.4959, 0.0006], ["Si", 0.1677, 0.8327, 0.9989], ["Si", 0.9957, 0.9926, 0.9971], ["Si", 0.168, 0.3306, 0.0002], ["Si", 0.3361, 0.6674, 0.9989], ["Si", 0.332, 0.1664, 0.0006], ["Si", 0.4994, 0.4988, 1.0], ["Si", 0.6648, 0.8327, 0.9998], ["Si", 0.4993, 0.0041, 0.9983], ["Si", 0.6703, 0.3335, 0.0012], ["Si", 0.8365, 0.6639, 0.0017], ["Si", 0.8336, 0.1636, 0.0], ["C", 0.1679, 0.6654, 0.0125], ["C", 0.3328, 0.0006, 0.0134], ["C", 0.1637, 0.1623, 0.0129], ["C", 0.3337, 0.499, 0.0136], ["C", 0.4995, 0.8354, 0.0131], ["C", 0.5011, 0.3326, 0.0132], ["C", 0.6674, 0.6648, 0.0132], ["C", 0.8336, 0.9977, 0.0132], ["C", 0.6686, 0.1669, 0.0138], ["C", 0.8372, 0.4985, 0.0141], ["C", 0.0008, 0.8316, 0.0138], ["C", 0.0015, 0.3305, 0.0138], ["Si", 0.167, 0.6666, 0.0544], ["Si", 0.3332, 0.0, 0.0546], ["Si", 0.1652, 0.1649, 0.0546], ["Si", 0.3333, 0.5, 0.0548], ["Si", 0.4999, 0.8341, 0.0544], ["Si", 0.4998, 0.3329, 0.0549], ["Si", 0.6665, 0.6665, 0.0548], ["Si", 0.8337, 0.9995, 0.0545], ["Si", 0.6668, 0.1662, 0.0549], ["Si", 0.8344, 0.4998, 0.0554], ["Si", 0.0004, 0.8337, 0.0548], ["Si", 0.0003, 0.3327, 0.0551], ["C", 0.1667, 0.5, 0.0686], ["C", 0.3333, 0.8333, 0.0686], ["C", 0.1667, 1.0, 0.0686], ["C", 0.3333, 0.3333, 0.0686], ["C", 0.5, 0.6667, 0.0686], ["C", 0.5, 0.1667, 0.0686], ["C", 0.6667, 0.5, 0.0686], ["C", 0.8333, 0.8333, 0.0686], ["C", 0.6667, 1.0, 0.0686], ["C", 0.8333, 0.3333, 0.0686], ["C", 0.0, 0.6667, 0.0686], ["C", 0.0, 0.1667, 0.0686], ["Si", 0.1667, 0.5, 0.11], ["Si", 0.3333, 0.8333, 0.11], ["Si", 0.1667, 1.0, 0.11], ["Si", 0.3333, 0.3333, 0.11], ["Si", 0.5, 0.6667, 0.11], ["Si", 0.5, 0.1667, 0.11], ["Si", 0.6667, 0.5, 0.11], ["Si", 0.8333, 0.8333, 0.11], ["Si", 0.6667, 1.0, 0.11], ["Si", 0.8333, 0.3333, 0.11], ["Si", 0.0, 0.6667, 0.11], ["Si", 0.0, 0.1667, 0.11], ["C", 0.1667, 0.6667, 0.1237], ["C", 0.3333, 0.0, 0.1237], ["C", 0.1667, 0.1667, 0.1237], ["C", 0.3333, 0.5, 0.1237], ["C", 0.5, 0.8333, 0.1237], ["C", 0.5, 0.3333, 0.1237], ["C", 0.6667, 0.6667, 0.1237], ["C", 0.8333, 0.0, 0.1237], ["C", 0.6667, 0.1667, 0.1237], ["C", 0.8333, 0.5, 0.1237], ["C", 0.0, 0.8333, 0.1237], ["C", 0.0, 0.3333, 0.1237], ["Si", 0.1667, 0.6667, 0.165], ["Si", 0.3333, 0.0, 0.165], ["Si", 0.1667, 0.1667, 0.165], ["Si", 0.3333, 0.5, 0.165], ["Si", 0.5, 0.8333, 0.165], ["Si", 0.5, 0.3333, 0.165], ["Si", 0.6667, 0.6667, 0.165], ["Si", 0.8333, 0.0, 0.165], ["Si", 0.6667, 0.1667, 0.165], ["Si", 0.8333, 0.5, 0.165], ["Si", 0.0, 0.8333, 0.165], ["Si", 0.0, 0.3333, 0.165], ["C", 1.0, 0.5, 0.1786], ["C", 0.1667, 0.8333, 0.1786], ["C", 0.0, 0.0, 0.1786], ["C", 0.1667, 0.3333, 0.1786], ["C", 0.3333, 0.6667, 0.1786], ["C", 0.3333, 0.1667, 0.1786], ["C", 0.5, 0.5, 0.1786], ["C", 0.6667, 0.8333, 0.1786], ["C", 0.5, 1.0, 0.1786], ["C", 0.6667, 0.3333, 0.1786], ["C", 0.8333, 0.6667, 0.1786], ["C", 0.8333, 0.1667, 0.1786], ["Si", 1.0, 0.5, 0.2199], ["Si", 0.1667, 0.8333, 0.2199], ["Si", 0.0, 0.0, 0.2199], ["Si", 0.1667, 0.3333, 0.2199], ["Si", 0.3333, 0.6667, 0.2199], ["Si", 0.3333, 0.1667, 0.2199], ["Si", 0.5, 0.5, 0.2199], ["Si", 0.6667, 0.8333, 0.2199], ["Si", 0.5, 1.0, 0.2199], ["Si", 0.6667, 0.3333, 0.2199], ["Si", 0.8333, 0.6667, 0.2199], ["Si", 0.8333, 0.1667, 0.2199], ["C", 0.1667, 0.6667, 0.2337], ["C", 0.3333, 0.0, 0.2337], ["C", 0.1667, 0.1667, 0.2337], ["C", 0.3333, 0.5, 0.2337], ["C", 0.5, 0.8333, 0.2337], ["C", 0.5, 0.3333, 0.2337], ["C", 0.6667, 0.6667, 0.2337], ["C", 0.8333, 0.0, 0.2337], ["C", 0.6667, 0.1667, 0.2337], ["C", 0.8333, 0.5, 0.2337], ["C", 0.0, 0.8333, 0.2337], ["C", 0.0, 0.3333, 0.2337], ["H", 0.1667, 0.6667, 0.2571], ["H", 0.3333, 0.0, 0.2571], ["H", 0.1667, 0.1667, 0.2571], ["H", 0.3333, 0.5, 0.2571], ["H", 0.5, 0.8333, 0.2571], ["H", 0.5, 0.3333, 0.2571], ["H", 0.6667, 0.6667, 0.2571], ["H", 0.8333, 0.0, 0.2571], ["H", 0.6667, 0.1667, 0.2571], ["H", 0.8333, 0.5, 0.2571], ["H", 0.0, 0.8333, 0.2571], ["H", 0.0, 0.3333, 0.2571], ["N", 0.8829, 0.9022, 0.869], ["O", 0.1607, 0.5237, 0.8649], ["O", 0.7806, 0.4495, 0.797], ["Ga", 0.9025, 0.0535, 0.841], ["Ga", 0.168, 0.9904, 0.9448], ["Ga", 0.6604, 0.8804, 0.7148], ["Ga", 0.3711, 0.339, 0.9383], ["O", 0.1705, 0.8389, 0.9636], ["N", 0.2994, 0.743, 0.7361], ["Zr", 0.8408, 0.8556, 0.6618], ["Ga", 0.8397, 0.339, 0.6537], ["Ga", 0.6884, 0.8697, 0.8799], ["N", 0.6256, 0.6262, 0.7914], ["Ga", 0.3613, 0.8634, 0.703], ["N", 0.9481, 0.8716, 0.7553], ["O", 0.1516, 0.8431, 0.6357], ["O", 0.0573, 0.3874, 0.7907], ["Ga", 0.0108, 0.6784, 0.6629], ["Ga", 0.9716, 0.5055, 0.7803], ["N", 0.0451, 0.406, 0.6971], ["N", 0.7349, 0.0527, 0.8579], ["O", 0.4602, 0.7826, 0.7896], ["N", 0.1433, 0.658, 0.8034], ["N", 0.5054, 0.3126, 0.914], ["N", 0.9763, 0.5731, 0.7405], ["Ga", 0.5727, 0.5526, 0.7119], ["O", 0.4904, 0.4949, 0.9638], ["O", 0.6084, 0.2435, 0.8628], ["O", 0.3196, 0.4565, 0.9153], ["O", 0.3423, 0.5289, 0.6784], ["O", 0.9932, 0.9893, 0.6338], ["O", 0.5687, 0.7531, 0.8471], ["Ga", 0.474, 0.6374, 0.7688], ["N", 0.659, 0.3254, 0.6373], ["Ga", 0.1566, 0.3159, 0.768], ["Ga", 0.66, 0.4831, 0.6587], ["N", 0.9902, 0.9723, 0.9589], ["O", 0.3876, 0.9082, 0.8406], ["Zr", 0.4782, 0.6589, 0.9336], ["Zr", 0.4191, 0.1834, 0.7206], ["N", 0.5585, 0.8394, 0.9091], ["N", 0.3802, 0.034, 0.6849], ["Ga", 0.5542, 0.1943, 0.9398], ["Ga", 0.5385, 0.5799, 0.8311], ["O", 0.6494, 0.6706, 0.6783], ["Ga", 0.8146, 0.8134, 0.7886], ["N", 0.0389, 0.745, 0.8669], ["O", 0.2726, 0.9642, 0.7897], ["O", 0.1651, 0.3252, 0.964], ["Ga", 0.4449, 0.1529, 0.7946], ["Ga", 0.5637, 0.1372, 0.6627], ["Ga", 0.6729, 0.4971, 0.8977], ["O", 0.316, 0.318, 0.8691], ["N", 0.0063, 0.5123, 0.6383], ["O", 0.3378, 0.6678, 0.6343], ["O", 0.1761, 0.3499, 0.6346], ["Zr", 0.7884, 0.2373, 0.8811], ["N", 0.5059, 0.0248, 0.9615], ["N", 0.9915, 0.8245, 0.6906], ["O", 0.9515, 0.8015, 0.8135], ["Ga", 0.1803, 0.3728, 0.8834], ["Ga", 0.0736, 0.941, 0.8815], ["O", 0.4905, 0.0587, 0.7368], ["O", 0.8394, 0.6532, 0.9651], ["Ga", 0.8612, 0.7293, 0.8501], ["N", 0.6625, 0.8293, 0.9623], ["O", 0.4984, 0.4873, 0.6341], ["O", 0.3326, 0.4717, 0.8217], ["Ga", 0.1378, 0.5819, 0.7194], ["O", 0.8317, 0.533, 0.682], ["Ga", 0.8141, 0.4223, 0.7157], ["O", 0.2281, 0.0795, 0.7401], ["Ga", 0.8134, 0.804, 0.9463], ["Ga", 0.2893, 0.7757, 0.7748], ["Ga", 0.175, 0.5105, 0.8231], ["O", 0.5886, 0.1008, 0.797], ["O", 0.6852, 0.3499, 0.9649], ["O", 0.6906, 0.6646, 0.9166], ["O", 0.1648, 0.174, 0.7923], ["O", 0.5184, 0.8473, 0.6874], ["O", 0.3242, 0.173, 0.6341], ["Ga", 0.1259, 0.9986, 0.7753], ["Ga", 0.4928, 0.7042, 0.66], ["O", 0.8851, 0.4129, 0.8502], ["Zr", 0.3218, 0.3396, 0.6634], ["O", 0.6596, 0.8225, 0.6343], ["O", 0.1952, 0.1451, 0.6844], ["O", 0.3464, 0.6669, 0.9635], ["O", 0.3267, 0.1727, 0.9636], ["Ga", 0.0043, 0.3076, 0.9456], ["N", 0.2283, 0.0442, 0.9064], ["N", 0.6789, 0.5471, 0.8542], ["O", 0.0693, 0.2318, 0.846], ["O", 0.5055, 0.0002, 0.634], ["O", 0.7933, 0.958, 0.8069], ["O", 0.4326, 0.2585, 0.8247], ["O", 0.0014, 0.2984, 0.9053], ["O", 0.3302, 0.4627, 0.7557], ["Ga", 0.2471, 0.2569, 0.8293], ["O", 0.7295, 0.0158, 0.7433], ["O", 0.198, 0.0363, 0.8472], ["O", 0.8387, 0.1818, 0.6346], ["N", 0.7296, 0.2375, 0.6888], ["O", 0.8109, 0.2922, 0.7466], ["O", 0.7207, 0.5435, 0.735], ["O", 0.9937, 0.4746, 0.9636], ["Ga", 0.002, 0.5599, 0.8776], ["Zr", 0.5743, 0.9289, 0.8251], ["Ga", 0.7142, 0.4024, 0.8366], ["Ga", 0.6257, 0.9741, 0.9407], ["Ga", 0.9304, 0.7168, 0.7301], ["Zr", 0.0382, 0.0178, 0.7159], ["O", 0.6788, 0.1531, 0.9169], ["Ga", 0.6532, 0.1187, 0.7588], ["Zr", 0.8871, 0.2043, 0.7122], ["O", 0.0456, 0.1937, 0.738], ["O", 0.1814, 0.6952, 0.6826], ["Zr", 0.391, 0.1821, 0.8753], ["O", 0.8292, 0.6679, 0.6349], ["O", 0.5794, 0.7014, 0.7336], ["N", 0.8494, 0.9943, 0.6948], ["O", 0.5083, 0.2891, 0.7637], ["Ga", 0.8516, 0.5033, 0.9457], ["Ga", 0.165, 0.5182, 0.6617], ["N", 0.5014, 0.3754, 0.6918], ["Ga", 0.2299, 0.0093, 0.6598], ["Ga", 0.6511, 0.4775, 0.7737], ["O", 0.8412, 0.1659, 0.9639], ["N", 0.8442, 0.4782, 0.9058], ["Zr", 0.1816, 0.8407, 0.8316]]}, "definitions": "The barrier for holes is the channel's valence edge less the insulator's, and that for electrons is the insulator's conduction edge less the channel's. By our own rule, the glass's valence edge passes over one filled level for every 20 anions, which in oxides usually puts it 0.2 to 0.7 eV under the highest, and with nitrogen can put it further. Its conduction edge passes over up to as many empty levels that are spread over fewer than ten atoms.", "run_times": ["r²SCAN and HSE06 on the channel's crystal (8 atoms): 8 s on 16 vCPUs (Intel Xeon).", "melt, quench and vibrations of the glass with PET-MAD, 6 runs (122 atoms): 2,583 to 2,715 s each on 4 vCPUs (AMD EPYC).", "r²SCAN relaxation of the glass in the DFT code, 6 runs (122 atoms): 161 to 732 s each on 16 vCPUs (AMD EPYC, Intel Xeon).", "levels of the glass in the DFT code, once with HSE06 and twice with dielectric-dependent PBE0, 6 runs (122 atoms): 351 to 738 s each on 16 vCPUs (AMD EPYC, Intel Xeon).", "melt and quench of the insulator on the channel with PET-MAD, 10 runs (298 atoms): 1,247 to 2,070 s each on 16 vCPUs (AMD EPYC, Intel Xeon).", "r²SCAN relaxation of the stack in the DFT code, 10 runs (394 atoms): 254 to 827 s each on 16 vCPUs (AMD EPYC, Intel Xeon)."]}